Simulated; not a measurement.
{"formula": "Fe6CoRh", "space_group": "P4/mmm", "property": "electric field gradients and quadrupole couplings", "method": {"name": "r²SCAN", "program": "dft", "known_error": "In our tests on 74 crystals, none a known magnet or with a U, 83 quadrupole couplings lay typically 10% from the measured ones, but small ones can be far off, and in four salts with nearly degenerate d orbitals Fe's Mössbauer splittings were mostly 1.6 to 3 times too large."}, "notes": ["The gradients are for atoms at rest. Vzz is the tensor's principal value of largest size. A site's number counts its element's sites in the structure's order.", "The gradients are those of the magnetic state, whose order, uneven filling of the orbitals or slight distortion can give a site a gradient or an asymmetry that the structure's symmetry forbids. Where it makes a site's atoms differ, the largest is given.", "The remaining notes are on the crystal's structure and ground state.", "r²SCAN puts the magnetic metals Cr, Fe and Co too low in energy beside many of their compounds, so one that has been made can seem unstable, most of all where that element is among its competing phases.", "r²SCAN can give a metal moments that are too large, or that the real one lacks, and can choose the wrong order."], "caution": "Some of these results are doubtful; see the notes after them.", "values": {"sites": {"Fe1": {"Vzz_1e21_V_per_m2": 0.21, "asymmetry": 0.0}, "Fe2": {"Vzz_1e21_V_per_m2": 0.01}, "Fe3": {"Vzz_1e21_V_per_m2": 0.49, "asymmetry": 0.9}, "Co": {"Vzz_1e21_V_per_m2": 0.0}, "Rh": {"Vzz_1e21_V_per_m2": 0.16, "asymmetry": 0.0}}}, "structure": {"cell": {"a": 4.081, "c": 5.785}, "sites": [["Fe", "1a", 0, 0, 0], ["Fe", "1d", 0.5, 0.5, 0.5], ["Fe", "4i", 0, 0.5, 0.2584], ["Co", "1b", 0, 0, 0.5], ["Rh", "1c", 0.5, 0.5, 0]], "relaxed_in": "r²SCAN", "starting_structure": "a calculated one from the Open Quantum Materials Database"}, "ground_state": {"method": "r²SCAN", "program": "dft", "energy_above_hull_meV_per_atom": 24, "magnetic_order": "ferromagnetic"}, "notes_on_the_results": {"notes": ["At Co, Vzz is under 0.005 in size, and is counted as zero.", "At Fe1, Fe2, Fe3 and Rh, a coarser mesh of k-points may change the gradient by up to a quarter, or by 0.04 × 10²¹ V/m² where it is small.", "At Fe2 the asymmetry comes out as 0.00. Only Vzz is given as a value, and it shows only that the gradient is near zero, since in a metal so small a one may be mostly the k-mesh's noise.", "Where the asymmetry is near 1, Vzz's sign and axis say little.", "The remaining notes are on the crystal's structure and ground state.", "The ground state leaves out spin–orbit coupling, which is strong on Rh, and can change or remove the moments, and with them the order and any gap."]}, "run_times": {"this_property": ["r²SCAN single point with electric field gradients, 2 runs (8 atoms, spin-polarised): 29 s (1,936 k-points) and 64 s (3,920 k-points) on 16 vCPUs (AMD EPYC)."]}}